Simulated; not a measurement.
{"formula": "SrPuO2(SeO3)2", "space_group": "P-1", "property": "orbital make-up of the electronic states", "method": {"name": "r²SCAN+U (U = 1 eV on Pu), with Löwdin's projections of the states", "program": "dft", "known_error": "We haven't tested it with a U on an f shell, and without a U another choice of orbitals often changes a share by 10 to 60% of itself, and typically moves a centre by 0.1 eV, or by 0.3 for an early metal's d and 0.7 for a metal's p."}, "notes": ["The DFT code projects the states on free atoms' orbitals, made orthogonal by Löwdin's method, and our own script averages over energy, so counts and shares are approximate.", "A shell's centre is the mean energy of the middle 80% of its filled states, over all its element's atoms, and its marks are the means around their 10% and 90% points. Its count includes its share of the bonds, so a formally empty shell has one too.", "What a shell has below the lowest energy that is counted, as in the 2s bands of N, O and F, is left out, so its count can be short.", "Energies are from the valence-band top, and states are counted down to −12 eV. A shell may have gaps between its marks, so its centre is a mean and needn't be a level. Weight in a distant band can pull a mark far out, and the centre too.", "The U lowers the filled states of the shell that it acts on and raises the empty ones, so these figures depend on its size.", "In reality the 5f states of Pu are much changed by spin–orbit coupling and by correlation, which are left out, so their figures are only a rough guide.", "The shares of the highest filled and the lowest empty state are means over any states that are degenerate with them. Those within 0.3 eV can differ, since a flatter band nearby can outweigh that state.", "The rest of the states lies in shells that aren't named, such as most elements' outer s, or in no orbital, as between the atoms. Most metals' empty p shells aren't projected on, so their neighbours' counts and shares take in part of that weight.", "The empty d shell of Sr is projected on for the shares, and not for the counts.", "The d shells of Sr and Pu are wide enough to take in part of the neighbours' states, so their weight in the filled states can be too high.", "These states are calculated without spin–orbit coupling, which would split Se 4p.", "The remaining notes are on the crystal's structure and ground state.", "r²SCAN+U can choose the wrong magnetic order, or give one to a crystal that really has none."], "caution": "The crystal's structure or ground state is in some doubt; see the notes after the results.", "values": {"filled_shells": {"Pu 6d": {"electrons_per_atom": 1.5, "centre_eV": -3.89, "lower_mark_eV": -5.7, "upper_mark_eV": -1.9}, "Pu 5f": {"electrons_per_atom": 4.8, "centre_eV": -2.18, "lower_mark_eV": -3.5, "upper_mark_eV": -0.9}, "Se 4p": {"electrons_per_atom": 2.1, "centre_eV": -4.49, "lower_mark_eV": -5.9, "upper_mark_eV": -1.0}, "O 2p": {"electrons_per_atom": 4.7, "centre_eV": -2.53, "lower_mark_eV": -5.2, "upper_mark_eV": -0.6}}, "shares_within_0.3_eV_of_the_valence_band_top_percent": {"O 2p": 71, "Se 4p": 12, "Pu 5f": 3, "Sr 4d": 2, "Pu 6d": 1, "the rest": 11}, "shares_within_0.3_eV_of_the_conduction_band_bottom_percent": {"Pu 5f": 91, "O 2p": 6, "Se 4p": 1, "Pu 6d": 1, "the rest": 2}, "shares_of_the_highest_filled_state_percent": {"O 2p": 71, "Se 4p": 13, "Pu 5f": 3, "Sr 4d": 2, "the rest": 12}, "shares_of_the_lowest_empty_state_percent": {"Pu 5f": 92, "O 2p": 5, "Se 4p": 1, "the rest": 2}, "other_spins_edge_below_the_valence_band_top_eV": 0.02, "other_spins_edge_above_the_conduction_band_bottom_eV": 0.35, "top_and_bottom_have_opposite_spins": false}, "structure": {"cell": {"a": 5.799, "b": 6.77, "c": 11.32, "alpha": 105.06, "beta": 94.89, "gamma": 108.79}, "sites": [["Sr", "2i", 0.1649, 0.2543, 0.4451], ["Pu", "2i", 0.334, 0.7419, 0.835], ["Se", "2i", 0.2032, 0.1963, 0.8777], ["Se", "2i", 0.2235, 0.6916, 0.3436], ["O", "2i", 0.0558, 0.5144, 0.6526], ["O", "2i", 0.0784, 0.6704, 0.9064], ["O", "2i", 0.1646, 0.9783, 0.7516], ["O", "2i", 0.1855, 0.9, 0.4475], ["O", "2i", 0.3816, 0.4133, 0.8386], ["O", "2i", 0.4105, 0.1868, 0.2394], ["O", "2i", 0.419, 0.6191, 0.4253], ["O", "2i", 0.4135, 0.1358, 0.9657]], "relaxed_in": "r²SCAN+U (U = 1 eV on Pu)", "starting_structure": "a guess, made by putting other elements into another crystal's structure, and relaxing or resizing it with learned potentials"}, "ground_state": {"method": "r²SCAN+U", "program": "dft", "energy_above_hull_meV_per_atom": 69, "magnetic_order": "ferromagnetic", "kind_of_order_is_decided_in_this_method": false}, "notes_on_the_results": {"notes": ["The remaining notes are on the crystal's structure and ground state.", "The ground state's moments on plutonium are the spins alone, without the orbital moments that spin–orbit coupling brings. The real moments on plutonium, and their order, may be quite different, or they may vanish.", "The magnetic order is undecided, since the lowest states are too close to rank with confidence.", "The electrons with a U may settle in several states, and this is the lowest that a search found in this cell."]}, "run_times": {"this_property": ["r²SCAN+U single point with density of states, 2 runs (24 atoms, 60 k-points, 594-point k-mesh for the density of states, spin-polarised): 5.0 to 8.4 min each on 16 vCPUs (Intel Xeon).", "Of these, the runs added for the analysis of the shells (methods run: r²SCAN+U) used 80 vCPU-minutes.", "Of these, the runs added for the analysis of the band edges (methods run: r²SCAN+U) used 2.2 vCPU-hours.", "A calculation may also rest on runs that weren't added for it."]}}